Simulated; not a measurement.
{"defect": "one of the stack's own Si–Si bonds", "place": "0.2 Å into the amorphous SiO₂ from interface 2, Si(001) under SiO₂", "stack": "SiO₂ on Si(001)", "series": ["the bonds between two cations or two anions in one stack, in a stack of SiO₂ on Si(001)"], "model": "The clean cell has 258 atoms and is 12.2 × 12.2 Å in the plane. It repeats 18 Å of Si and 12 Å of amorphous SiO₂, with no vacuum. In the plane the Si has r²SCAN's lattice constant (a = 5.444 Å). The film is one small, fully bonded network of about 2.3 g/cm³, which stands in for the glass. The channel's atoms with one, two and three bonds to O number 2, 6 and 2 at interface 1, and 4, 5 and 2 at interface 2. The cell is one of 48 networks that were annealed by switching bonds under a model of springs, with six H atoms on chosen sorts of site. The learned potential PET-MAD relaxed the lowest, and r²SCAN chose among eight for a low energy, a clean gap, a small field in the channel and a usual density. The cell was aged until 47 anneals and pushes with PET-MAD proposed nothing that r²SCAN put 0.01 eV lower. r²SCAN then relaxed its atoms and its period. A real interface has many local structures, and this is only one.", "method": "Plane-wave PAW DFT in our DFT code, with waves that fade out about a cutoff of 510 eV and end at 561, the one k-point (¼, ¼, ¼) and 0.01 eV of Gaussian smearing. The meta-GGA r²SCAN and the screened hybrid HSE06 each relaxed all the atoms, at a fixed lattice. The learned potential PET-MAD, which knows no charge, relaxed 44 starts near this site and proposed 10 forms. Rough neutral single points, and then the relaxed states' orbitals, suggested which charges could be stable with the Fermi level between about -1.6 and 2.7 eV on HSE06's scale below. No charge past ±4 was tried, nor past ±2 in a cell that differs from the clean one only by an O atom or an added H. r²SCAN relaxed the likeliest forms, and some that were built by rule, with the charge +2, +1 or 0. In each charge that it held, it also relaxed any new form among the lowest two that another learned potential found from those forms and 32 or more distortions. That search had two rounds, whose starts and forms are counted together, repeats included. The second had more and other distortions, and handed up to twice as many forms to r²SCAN. HSE06 relaxed the lowest of them and further starts, with the charge 0. Each charge's lowest state was then solved again, in every functional, with a free spin and a search for lower electronic states. A charge counts only if it stays at the defect. Its periodic images are removed by this study's own solution of Komsa and Pasquarello's model, with a Gaussian charge and a fitted dipole between layers of calculated permittivity, lined up at the far atoms. As a check, HSE06 relaxed each state again in a cell of twice the area, without that search. A layer's band edges are calculated apart, in the same functional on a k-mesh, and lined up by the potential at its inner atoms. They are the bulk material's, and lack a thin layer's confinement, though a monolayer's are those of the lone sheet. A crystal's have r²SCAN's shift from spin–orbit coupling, which nothing else has, and a glass's lie in the tails of its bands. No energy has vibrations or temperature.", "known_errors": "Against 10 measured levels of dangling bonds at Si and SiC under SiO₂, HSE06 was 0.58 eV off on average (28% of the gap). That failed our check, as it did no better between like cases than predicting no change. On Si its +1/0 levels were on average 0.31 eV too low (28%), and its 0/−1 levels 0.13 eV too high (12%). On SiC those of a C adatom over a second-layer C, which may not be the measured centre, were 2.01 eV too high (62%). Against 46 measured levels of main-group defects in bulk crystals, placed in the middle of such stacks' channels, HSE06 gave a value for 43, and was 0.13 eV off on average (7% of the gap). That missed our marks, but beat predicting no change between like cases. Against 24 measured levels of transition metals placed likewise, HSE06 was 0.18 eV off on average (13% of the gap). That passed our check. Against 9 measured levels in insulators, which are less surely assigned, HSE06 gave a value for 7, and was 0.54 eV off on average (8% of the insulator's calculated gap), mostly too low. That missed our marks, but beat predicting no change between like cases. Against 36 measured valence offsets at insulators, HSE06 was 0.73 eV off on average (36% of their size), mostly too low. That missed our marks, but beat predicting no change between like cases. HSE06's isotropic hyperfine couplings were a median of 22% from 9 measured ones. That missed our marks, but beat predicting no change between like cases. This stack's HSE06 barrier for holes from Si into amorphous SiO₂, as a mean over its interfaces, is 0.74 eV (17%) under the median of 4 laboratories' measurements. This stack's HSE06 barrier for electrons from the valence edge of Si into amorphous SiO₂, as a mean over its interfaces, is 0.49 eV (12%) under the median of 2 laboratories' measurements. A 4×4 k-mesh moved r²SCAN's formation energies of seven defects by up to 0.03 eV (about 1%) in a stack on Si that is 12 Å wide, and a Si vacancy's by 0.18 eV (about 5%) in one of 11 Å. The search for forms had one round unless the method says two, and it can miss a lower one, above all in a glass. After one round, a harder search put some charge over 0.1 eV lower in r²SCAN in 18 of 70 random defects, by 0.55 eV on average (19% of those formation energies) and up to 1.3. After two, a third round did so in 8 of 50 others, by 0.47 eV on average (23% of those formation energies) and up to 1.0. A state with fewer than two unpaired electrons had our DFT code's light search for lower electronic states, and its standard one lowered none of 180 such states. In 139 defects, VASP's r²SCAN levels on the same structures differed by 0.02 eV on average (0.8% of the first layer's HSE06 gap).", "notes": ["The clean stack has this site as it stands, so the formation energies are only those of charging or reshaping it.", "Other charges were tried only in r²SCAN, which gave none that HSE06 took up. This cell can't show a shallow level.", "The defect may have further levels in its own layer's wider gap, since a charge whose orbital lies in the bands of Si can't be kept on it here."], "conventions": "Edges, levels and orbitals count from each functional's own valence edge of Si, where that layer comes nearest to the defect. A formation energy has the Fermi level there. Atoms keep their numbers in the clean stack. The near atoms' places count from the defect's centre, with z across the layers. Each is at its periodic image nearest that, so a bond may cross the cell's edge. An IAO charge is an atom's charge in our DFT code's intrinsic atomic orbitals.", "the_site_in_the_clean_stack_in_HSE06": {"atoms": [{"atom": "Si6", "bonds_angstrom": ["O 1.680", "Si 2.343", "Si 2.349", "Si 2.352"], "bond_angles_degrees": [105.8, 108.5, 108.7, 109.1, 110.8, 113.8], "iao_charge": 0.47}, {"atom": "Si144", "bonds_angstrom": ["O 1.627", "O 1.640", "O 1.640", "Si 2.349"], "bond_angles_degrees": [104.1, 108.6, 109.2, 110.1, 110.3, 114.3], "iao_charge": 1.45}]}, "band_edges_eV": {"HSE06": {"Si": {"valence": 0.0, "conduction": 1.13}, "amorphous SiO₂": {"valence": -3.86, "conduction": 3.61}}, "HISS": {"Si": {"valence": 0.0, "conduction": 1.41}, "amorphous SiO₂": {"valence": -4.38, "conduction": 4.17}}, "TASK": {"Si": {"valence": 0.0, "conduction": 1.0}, "amorphous SiO₂": {"valence": -3.65, "conduction": 4.84}}, "r²SCAN": {"Si": {"valence": 0.0, "conduction": 0.76}, "amorphous SiO₂": {"valence": -3.27, "conduction": 3.1}}, "G₀W₀ from HSE06, in the bulk crystal, on HSE06's scale, with no like correction to the defect's levels": {"known_error": "G₀W₀'s edges aren't shown to be better than the hybrids'. It has no vertex terms or vibrations, its gap of Si is 1.41 eV, or 26% over the 1.12 measured at room temperature, and a start from r²SCAN made seven crystals' gaps 6 to 15% narrower.", "Si": {"valence": -0.55, "conduction": 0.86}}}, "lowest held charges as the Fermi level rises through the gap of Si": {"HSE06": ["0"], "HISS": ["0"], "TASK": ["0"], "r²SCAN": ["0"]}, "charge_states": [{"charge": "0", "formation_energy_eV": {"HSE06": 0.0, "HISS": 0.0, "r²SCAN": 0.0}, "in_HSE06": {"net_spin_moment_mu_B": 0, "atoms": [{"atom": "Si6", "bonds_angstrom": {"O185": 1.68, "Si18": 2.343, "Si144": 2.349, "Si16": 2.352}, "bond_angles_degrees": [105.8, 108.5, 108.7, 109.1, 110.8, 113.8], "iao_charge": 0.47, "iao_charge_in_the_clean_stack": 0.47}, {"atom": "Si144", "bonds_angstrom": {"O209": 1.627, "O206": 1.64, "O184": 1.64, "Si6": 2.349}, "bond_angles_degrees": [104.1, 108.6, 109.2, 110.1, 110.3, 114.3], "iao_charge": 1.45, "iao_charge_in_the_clean_stack": 1.45}], "distances_across_the_defect_angstrom": {"Si6–Si144": 2.35}, "largest_move_of_a_host_atom_angstrom": {"within 5 Å": 0.0, "beyond": 0.01}, "included_correction_for_periodic_images_eV": 0.0, "near_atoms_angstrom": {"Si6": [-0.78, -0.2, 0.85], "Si144": [0.78, 0.2, -0.85], "O209": [0.21, 1.52, -1.61], "O206": [0.77, -1.07, -1.89], "O184": [2.31, 0.47, -0.31], "O185": [-2.27, -0.75, 0.29], "Si18": [0.17, -1.85, 2.22], "Si16": [-1.04, 1.77, 2.11], "Si161": [-0.2, -1.88, -2.9], "O250": [-1.67, -1.23, -2.92], "Si10": [3.48, 0.86, 0.81], "Si170": [0.12, 2.31, -3.02], "O135": [2.18, 3.29, 0.67], "Si5": [-3.76, -1.27, 0.8], "O229": [-0.89, 1.55, -4.02], "O179": [1.64, 2.46, -3.54], "Si25": [-2.92, 1.19, 3.41], "Si26": [-1.61, -2.54, 3.58], "O218": [3.92, 1.17, -3.03]}}, "change of HSE06's formation energy in a cell of twice the area, eV": 0.0}], "charges_tried_and_not_held": {"r²SCAN": {"+2": "a hole lay in the stack's own filled states, wholly or in part", "+1": "a hole lay in the stack's own filled states, wholly or in part"}}, "run_times": ["r²SCAN relaxation in our DFT code, 6 runs (258 atoms): 66 to 665 s each on 16 vCPUs (AMD EPYC, Intel Xeon).", "search of the defect's forms with the learned potential PET-MAD, 2 runs (258 atoms): 274 to 393 s each on 16 vCPUs (Intel Xeon).", "r²SCAN single point with a search for lower states in our DFT code, 2 runs (258 atoms): 119 to 128 s each on 16 vCPUs (AMD EPYC).", "r²SCAN rough single points on the proposed forms in our DFT code, 2 runs (258 atoms): 19 to 156 s each on 16 vCPUs (AMD EPYC, Intel Xeon).", "relaxations with a learned potential, and not DFT, 2 runs (258 atoms): 5 to 10 s each on one shared H100.", "HSE06 relaxation in our DFT code (258 atoms): 20 s on one H100.", "HSE06 single point with a search for lower states in our DFT code, 2 runs (258 atoms): 30 to 34 s each on one H200.", "HSE06 relaxation in our DFT code, 3 runs (258 to 516 atoms): 24 to 35 s each on one H200.", "HISS single point with a search for lower states in our DFT code, 2 runs (258 atoms): 60 to 64 s each on one H200.", "TASK single point with a search for lower states in our DFT code, 2 runs (258 atoms): 103 to 136 s each on 16 vCPUs (AMD EPYC)."]}